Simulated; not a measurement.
{"formula": "AgCl", "space_group": "Fm-3m", "property": "the elastic constants, and the bulk, shear and Young's moduli, in a hybrid", "method": {"name": "small strains in a hybrid, starting from the crystal as relaxed in r²SCANh", "program": "dft", "run_in": "r²SCANh", "as_run": ["The DFT code strained the relaxed crystal in r²SCANh. Its stresses are corrected for a coarse k-mesh by runs of r²SCAN."], "in_general": "The crystal is strained slightly along each independent direction, in the hybrid that relaxed it and its own magnetic order. Each cell's atoms are relaxed on a coarse k-mesh, and r²SCAN's change of stress on a fine one corrects for that, except in a magnetic or correlated insulator, or where a strain nearly closes r²SCAN's gap. The moduli are Hill's means at 0 K. The DFT code relaxes the crystal and each strained cell's atoms, and gives the stresses. Our own scripts combine them and fit the constants."}, "notes": ["The DFT code strained the relaxed crystal in r²SCANh. Its stresses are corrected for a coarse k-mesh by runs of r²SCAN."], "structure": {"cell": {"a": 5.552}, "sites": [["Ag", "4a", 0, 0, 0], ["Cl", "4b", 0.5, 0.5, 0.5]], "relaxed_in": "r²SCANh", "starting_structure": "a measured one from the Crystallography Open Database"}, "values": {"bulk_modulus_in_GPa": 50, "shear_modulus_in_GPa": 9, "Young's_modulus_in_GPa": 25}, "notes_on_the_results": {"notes": ["Elastic constants in GPa (atoms relaxed under strains of about 1%): C₁₁ = 69.3, C₁₂ = 39.7, C₄₄ = 6.2.", "A polycrystal, by Hill's mean: bulk modulus 49.6 GPa, shear modulus 8.9 GPa, Young's modulus 25.1 GPa, Poisson's ratio 0.42.", "Held at the hybrid's lattice and not its own, and with its atoms relaxed, r²SCAN gives a bulk modulus of 49.5 GPa and a shear modulus of 8.3 GPa."]}, "run_times": {"this_calculation": ["r²SCAN relaxation in a fixed cell for the elastic constants, 3 runs (2 atoms, 432 k-points, 1 step): 3 to 6 s each on 4 vCPUs (AMD EPYC), summing to 15 s.", "r²SCANh relaxation in a fixed cell for the elastic constants, 2 runs (2 atoms, 5×5×5 k-mesh, 1 step): 14 s each on 16 vCPUs (AMD EPYC).", "r²SCAN single point for the elastic constants, 4 runs (2 atoms): from 2 s (5×5×5 k-mesh) to 4 s (432 k-points) on 4 vCPUs (AMD EPYC), summing to 12 s.", "Together these used 9.3 vCPU-minutes."]}}